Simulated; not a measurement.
{"formula": "TaV2O6", "space_group": "P4_2/mnm", "property": "surface energy and work function", "of": {"face": "(1 0 0)", "termination": "3 O, with TaV2 at 0.92 Å beneath it as cut"}, "method": {"name": "r²SCAN on a slab", "program": "dft", "known_error": "In our r²SCAN tests on four faces of Fe and Ni, work functions were 0.25 to 1.0 eV too low, and Fe's mean surface energy matched measurement; other magnets' are untested."}, "notes": ["The slab was started in the crystal's magnetic order, and no other was tried at the face.", "The surface stress is rough: in our test on one face of a metal, it went from 0.8 to 1.9 N/m with the mesh and the thickness.", "The moments are sizes, for each element's outermost atoms, however deep those lie. Each is within a sphere whose radius is about 0.4 of its atom's shortest bond, so a change in that bond at the face changes the value by that alone.", "The cut breaks 9.7 V–O (1.94 Å) and 4.8 Ta–O (1.98 Å) bonds per nm², for the two new faces together.", "The slab's atoms weren't shaken in DFT, so any distortion that orders the orbitals at the face may have been missed. In our tests with a U on six faces whose ions have a choice of orbitals, shaking lowered two surface energies, by 12 and 23%.", "The slab is bare and stoichiometric. A learned potential (PET-OMat) chose its cut and starting positions, from which r²SCAN relaxed it, with its middle held. A reconstruction may have been missed, and no other thickness was tried.", "The values leave out spin–orbit coupling.", "The remaining notes are on the crystal's structure and ground state.", "Without a U, r²SCAN can turn an insulating oxide or halide with moments into a metal.", "r²SCAN can give a metal moments that are too large, or that the real one lacks, and can choose the wrong order."], "caution": "Some of these results are doubtful; see the notes after them.", "values": {"surface_energy_J_per_m2": 1.19, "work_function_eV": 5.9, "tensile_surface_stress_averaged_over_directions_N_per_m": 0.3, "outer_atoms_move_out_from_slab_middle_A": {"O": 0.06}, "moment_within_spheres_of_topmost_atoms_μB": {"V": 0.86}, "their_moment_within_spheres_in_the_crystal_μB": {"V": 1.2}}, "structure": {"cell": {"a": 4.591, "c": 8.991}, "sites": [["Ta", "2a", 0, 0, 0], ["V", "4e", 0, 0, 0.333], ["O", "4f", 0.3055, 0.3055, 0], ["O", "8j", 0.298, 0.298, 0.3335]], "relaxed_in": "r²SCAN", "starting_structure": "a calculated one from the Alexandria database", "slab": {"atoms": 54, "thickness_A": 13.8, "surface_cell": {"a": 4.59, "b": 8.99, "gamma": 90.0}}}, "ground_state": {"method": "r²SCAN", "program": "dft", "energy_above_hull_meV_per_atom": 8, "magnetic_order": "ferromagnetic"}, "notes_on_the_results": {"notes": ["Relaxed in a learned potential, the crystal itself gains a little by distorting, which may have lowered this surface energy by up to 0.07 J/m².", "In r²SCAN+U (U = 1 eV on V) the crystal has a gap of 0.38 eV. Here it's relaxed and cut without the U, which our slabs keep only for closed shells, or for magnets with a clear gap. The slab's d or f electrons may still have settled in other orbitals than the crystal's, which isn't checked directly."]}, "run_times": {"this_property": ["The learned potential PET-OMat, first guess at the structure, which DFT may not use (18 atoms): 12 s on 4 vCPUs (AMD EPYC).", "The learned potential PET-OMat, screening and relaxations of candidate slabs, 4 runs: from 49 s (at most 96 atoms, 1 face) to 3.7 min (at most 168 atoms, 2 faces) on 16 vCPUs, summing to 9.6 min.", "r²SCAN relaxation in a fixed cell, 3 runs (spin-polarised, cell with vacuum): from 63 s (36 atoms, 64 k-points, 9 steps) to 3.2 min (72 atoms, 30 k-points, 9 steps) on 16 vCPUs (AMD EPYC), summing to 6.7 min.", "r²SCAN single point, 6 runs (spin-polarised): from 28 s (18 atoms, 1,152 k-points) to 2.8 min (54 atoms, 84 k-points, cell with vacuum) on 16 vCPUs (AMD EPYC), summing to 8.2 min.", "Together these used 6.6 vCPU-hours.", "These runs were for 3 cuts of its faces together."]}}